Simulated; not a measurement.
{"formula": "K4IrO5", "space_group": "I4", "property": "effective masses", "method": {"name": "r²SCAN without spin–orbit coupling or phonons, as the bare bands' conductivity masses, averaged over each edge's carriers at 300 K", "program": "Our DFT code and BoltzTraP2 26.3.1", "known_error": "We have no test on magnets or on bands as narrow as its holes', whose masses depend strongly on the functional, and whose real carriers often hop as small polarons."}, "notes": ["A carrier's mass is the harmonic mean over directions.", "The distance to the next band is the least at one k-point, among the states within 0.1 eV of the edge.", "Spin–orbit coupling on its heavy atoms can change the masses markedly.", "The moments are held in their order, which a real crystal may have lost at 300 K. Another order, even of nearly the same energy, can halve or double a heavy mass.", "The remaining notes are on the crystal's structure and ground state.", "With spin–orbit coupling a gap in r²SCAN is usually too narrow, so it needn't be nearer the real one than the gap without.", "The magnetic orders were compared without spin–orbit coupling, which is strong on Ir, and can change which is lowest.", "r²SCAN can choose the wrong magnetic order, or give one to a crystal that really has none."], "caution": "Some of these results are doubtful; see the notes after them.", "values": {"electron_mass_mₑ": 1.9, "electron_masses_by_direction_mₑ": {"in the ab plane": 15, "along c": 0.68}, "electron_density_of_states_mass_mₑ": 3.4, "effective_density_of_conduction_states_at_300_K_per_cm3": 1.6e+20, "distance_to_the_next_conduction_band_of_its_spin_eV": 0.14, "hole_mass_mₑ": 27, "hole_masses_by_direction_mₑ": {"in the ab plane": 38, "along c": 17}, "hole_density_of_states_mass_mₑ": 20, "effective_density_of_valence_states_at_300_K_per_cm3": 2.2e+21, "distance_to_the_next_valence_band_of_its_spin_eV": 0.0}, "structure": {"cell": {"a": 8.039, "c": 5.383}, "sites": [["K", "8c", 0.098, 0.2991, 0], ["Ir", "2a", 0, 0, 0.456], ["O", "2a", 0, 0, 0.1128], ["O", "8c", 0.0735, 0.225, 0.506]], "relaxed_in": "r²SCAN", "starting_structure": "a calculated one from the Alexandria database"}, "ground_state": {"method": "r²SCAN", "program": "our DFT code", "energy_above_hull_meV_per_atom": 22, "magnetic_order": "antiferromagnetic"}, "repeats": [{"of": "a calculation of effective masses", "report": ["Carrier masses, on the structure that our DFT code relaxed, by BoltzTraP2 on VASP's bands in r²SCAN without spin–orbit coupling, whose gap is 1.15 eV. They are averaged over the carriers in all of a band edge's valleys at 300 K, with one relaxation time.", "Electrons: 17.1 mₑ in the ab plane and 0.66 along c, with a harmonic mean of 1.84. Their density-of-states mass, with all bands and valleys, is 3.47 mₑ. At the edge's own wavevector, the next band of its spin lies 0.30 eV higher. Among the states within 0.1 eV of the edge, that vertical distance falls to about 0.15 eV.", "Holes: 39.4 mₑ in the ab plane and 17.4 along c, with a harmonic mean of 27.7. Their density-of-states mass, with all bands and valleys, is 19.7 mₑ. At the edge's own wavevector, the next band of its spin lies 0.05 eV lower. Among the states within 0.1 eV of the edge, that vertical distance falls to zero.", "The magnetic cell is twice as large as the crystal's primitive cell. That folds the bands, so the next band can be the same one, brought from another wavevector.", "Each run chooses its own uniform k-mesh, which here has 144 points, so part of any difference from another run may be the mesh's."], "run_times": {"this_calculation": ["BoltzTraP2, band interpolation and Boltzmann transport (20 atoms, 14 bands, 365 irreducible k-points): 5 s on 4 vCPUs (AMD EPYC)."]}}], "notes_on_the_results": {"notes": ["The gap of these bands, 1.15 eV, is well under HSE06's, 2.39, so their edges may be other states than the real ones, or have other shapes.", "The magnetic cell is twice as large as the crystal's primitive cell. That folds the bands, so the next band can be the same one, brought from another wavevector.", "The remaining notes are on the crystal's structure and ground state.", "Without a U, the gap in r²SCAN of a compound with moments on an open d shell can be several times too narrow."]}, "run_times": {"this_property": ["Our DFT code, r²SCAN single point with band energies, 6 runs (20 atoms, 128 k-points, spin-polarised): from 21 s (bands at 28 k-points) to 1.9 min (bands at 320 k-points) on 16 vCPUs (Intel Xeon), summing to 6.7 min.", "BoltzTraP2, band interpolation and Boltzmann transport (20 atoms, 14 bands, 357 irreducible k-points): 5 s on 4 vCPUs (AMD EPYC).", "Together these used 1.8 vCPU-hours."]}}